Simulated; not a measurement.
{"formula": "AgNiSe3", "space_group": "C2/m", "property": "electric field gradients and quadrupole couplings", "method": {"name": "r²SCAN", "program": "our DFT code", "known_error": "In our tests on 74 crystals, none a known magnet or with a U, 83 quadrupole couplings lay typically 10% from the measured ones, but small ones can be far off, and in four salts with nearly degenerate d orbitals Fe's Mössbauer splittings were mostly 1.6 to 3 times too large."}, "notes": ["The gradients are for atoms at rest. Vzz is the tensor's principal value of largest size. A coupling is the size of eQVzz/h, for the isotope's tabulated quadrupole moment Q (Stone, IAEA, INDC(NDS)-0833, 2021). A site's number counts its element's sites in the structure's order.", "The gradient at Ni is less sure than the known error says. In our repeats of gradients over 0.3 × 10²¹ V/m² that passed our other checks, our DFT code's and VASP's sizes differed by over a quarter at 17 of 48 sites of Ni and 12 of 44 of Ir, against 4% of all others.", "The gradients are those of the magnetic state, whose order, uneven filling of the orbitals or slight distortion can give a site a gradient or an asymmetry that the structure's symmetry forbids. Where it makes a site's atoms differ, the largest is given. An NQR line leaves out the hyperfine field of that order, which would split it."], "caution": "Some of these results are doubtful; see the notes after them.", "structure": {"cell": {"a": 6.822, "b": 11.795, "c": 5.736, "beta": 118.62}, "sites": [["Ag", "4i", 0.1238, 0, 0.289], ["Ni", "4g", 0, 0.3325, 0], ["Se", "4i", 0.4886, 0, 0.2274], ["Se", "8j", 0.0846, 0.1938, 0.7441]], "relaxed_in": "r²SCAN", "starting_structure": "a calculated one from the Alexandria database"}, "values": {"sites": {"Ag": {"Vzz_1e21_V_per_m2": 6.32, "asymmetry": 0.19}, "Ni": {"Vzz_1e21_V_per_m2": 1.99, "asymmetry": 0.14, "Vzz_axis": "at 60° to its shortest bond (to Se)", "isotope": "61Ni", "quadrupole_coupling_size_MHz": 7.8, "highest_NQR_line_MHz": 3.91}, "Se1": {"Vzz_1e21_V_per_m2": 31.0, "asymmetry": 0.89}, "Se2": {"Vzz_1e21_V_per_m2": 39.0, "asymmetry": 0.29}}}, "ground_state": {"method": "r²SCAN", "program": "our DFT code", "energy_above_hull_meV_per_atom": 57, "magnetic_order": "antiferromagnetic"}, "notes_on_the_results": {"notes": ["By Löwdin's projections, Ni's d orbitals hold 8.71 electrons, and dxy + dx²−y² − (dxz + dyz)/2 − dz² is +0.02, with z along the axis of Vzz. These counts move charge from anions to cations, so they compare only between sites with like neighbours, and to about 0.03 electron. A positive imbalance makes Vzz more positive, but uneven p orbitals, which aren't counted, often outweigh it.", "At Ag, Se1 and Se2, a coarser mesh of k-points may change the gradient by up to a quarter, or by 0.04 × 10²¹ V/m² where it is small.", "Where the asymmetry is near 1, Vzz's sign and axis say little.", "The remaining notes are on the crystal's structure and ground state.", "Only some starts reach its moments, and DFT often gives such a metal moments that the real one lacks, so this one's may not be real.", "The ground state's bands, in r²SCAN, touch or overlap only slightly, and that functional can close a real gap."]}, "run_times": {"this_property": ["Our DFT code, r²SCAN single point with electric field gradients, 2 runs (20 atoms, spin-polarised): 3.0 min (240 k-points) and 5.8 min (480 k-points) on 16 vCPUs (AMD EPYC).", "Our DFT code, r²SCAN single point (20 atoms, 240 k-points, spin-polarised): 3.6 min on 16 vCPUs (AMD EPYC).", "Together these used 3.3 vCPU-hours."]}}